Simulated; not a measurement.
{"series": "The residual resistivity of metals with Ta on sites of the host, about 25 for each 100 of all the crystal's sites", "what_changes": "the host", "about": "These values are gathered from the members' own records, and the series may have further members that aren't given here. A pair of members is compared in the methods that have both. The methods disagree on it if two put it in opposite orders, each by more than any stated margin, and it's otherwise too close to tell if one is within that margin. Signs are counted likewise. A percentage is null where the mean size is within the margin. Agreement between methods doesn't show that they're right.", "quantities": [{"quantity": "the residual resistivity, in µΩ·cm", "methods_and_checks": ["The Kubo–Greenwood formula on plane-wave DFT in VASP, with our own extrapolation from an added scattering rate η to none, in three random supercells of about 200 sites, with their atoms at rest after relaxations by a learned potential and then PBEsol. The cells' scatter leaves a value unsure by several per cent or more, in all the methods alike, so close members' order is unsure. We didn't calculate whether a crystal would hold so much disorder. We compared about 680 of our results with about 3 defects for each 100 sites, in PBEsol, with the dilute limit by another method and program, which they needn't match exactly. In hosts with ample carriers, about 530 defects with no spin gave a median of 0.99 times that limit, with four fifths between 0.78 and 1.22 times, and all between 0.3 and 2.5. Another 70 weak scatterers, whose limit is under 5 µΩ·cm, gave 0.8 to 2.3 times, and 34 that were run with spin 0.2 to 1.9. In semimetals and other hosts with few carriers, 46 gave 0.1 to 3.3 times. That leaves out the cases that we call unresolved and ten whose guests lay in another place, and no larger amount was compared. The functionals share these errors, so their spread is no bound on them. This method narrowly passed its lab check on crystals. r²SCAN (or PBEsol, for three with moments) was off by a factor of 1.32 on average, where our limit for passing is 1.35, against the measured residual resistivities of 21 crystals with 2 to 26% of vacancies or solutes. It gave 0.6 to 1.3 times the measured value, but 3.5 times for one nitride whose perfect crystal is unstable. It put in the right order all ten pairs that differ only in amount, and whose measured values differ by over 20%. None had interstitials or exchanged atoms, and none was of NiAl, TiN, Ru, Mo, Rh or Ir."], "members": [{"member": "Mo (bcc), with 25.0 for each 100 of all its sites", "note": "In r²SCAN, PBEsol and LDA a higher range of η moves the value by over 20%. Spin–orbit coupling, which these values lack, raised the resistivity of a lone defect of their sort by 25% in our other runs.", "r²SCAN": 6.6, "PBEsol": 6.4, "LDA": 6.1}, {"member": "W (bcc), with 25.0 for each 100 of all its sites", "note": "In r²SCAN, PBEsol and LDA a higher range of η moves the value by over 20%. Spin–orbit coupling, which these values lack, raised the resistivity of a lone defect of their sort by 30% in our other runs.", "r²SCAN": 6.4, "PBEsol": 5.8, "LDA": 5.3}], "agreement": {"margin": 2.0, "all methods": {"on_each_member's_sign": {"agree": 2, "disagree": 0}, "on_each_pair's_order": {"agree": 0, "disagree": 0, "too_close_to_tell": 1}}, "PBEsol against r²SCAN": {"on_each_member's_sign": {"agree": 2, "disagree": 0}, "on_each_pair's_order": {"agree": 0, "disagree": 0, "too_close_to_tell": 1}, "mean_difference": -0.4, "mean_absolute_difference_as_percent_of_the_mean_size": 6.2, "mean_absolute_difference_in_changes_between_members_as_percent_of_their_mean_size": null}, "LDA against r²SCAN": {"on_each_member's_sign": {"agree": 2, "disagree": 0}, "on_each_pair's_order": {"agree": 0, "disagree": 0, "too_close_to_tell": 1}, "mean_difference": -0.8, "mean_absolute_difference_as_percent_of_the_mean_size": 12.3, "mean_absolute_difference_in_changes_between_members_as_percent_of_their_mean_size": null}}}]}